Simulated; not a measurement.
{"formula": "Zn2Mn9O13", "space_group": "P-1", "property": "refractive index and optical absorption", "method": {"name": "r²SCAN+U by independent particles, moved to HSE06's gap, without excitons, local fields, phonons or spin–orbit coupling", "program": "dft", "known_error": "We have no test on magnets, and in our tests on 54 other crystals with direct gaps over 1.2 eV, it missed the refractive index measured below the gap by 3% on average."}, "notes": ["In a magnet one shift for all transitions is crude, and those within an ion's own shell, which colour many such crystals, are missing.", "HSE06 can hold up moments and open a false gap in a compound that is really a metal, as many with one d electron or a mixed valence are.", "The onsets share the error of HSE06's gap. In our tests on 44 magnetic insulators of 3d metals, HSE06 missed the measured gap, mostly an edge of absorption, by 0.7 eV on average, and was usually too wide.", "The remaining notes are on the crystal's structure and ground state.", "In our tests on oxides, the gap in r²SCAN with a U missed measured ones by 0.5 eV on average, and was about as often too wide as too narrow.", "r²SCAN+U can choose the wrong magnetic order, or give one to a crystal that really has none."], "caution": "The crystal's structure or ground state is in some doubt; see the notes after the results.", "values": {"refractive_index_at_long_wavelengths": 2.49, "electronic_permittivity": 6.21, "refractive_index_at_589_nm": 2.0, "refractive_index_at_589_nm_by_polarisation": {"at 50° from c": 1.64, "at 35° from a": 2.13, "at 46° from c": 2.29}, "birefringence_at_long_wavelengths": 0.72, "birefringence_at_589_nm": 0.649, "abbe_number": null, "onset_of_direct_absorption_at_1_per_μm_eV": 1.21, "onset_above_band_gap_eV": 0.17, "onset_of_direct_absorption_at_10_per_μm_eV": 1.22, "direct_absorption_at_589_nm_per_μm": 7.3, "efficiency_of_an_ideal_solar_cell_0.5_μm_thick_by_direct_absorption_percent": 22.6}, "structure": {"cell": {"a": 3.209, "b": 4.966, "c": 17.709, "alpha": 97.74, "beta": 94.74, "gamma": 93.18}, "sites": [["Zn", "2i", -0.1973, 0.5216, 0.2735], ["Mn", "1a", 0, 0, 0], ["Mn", "2i", 0.2013, 0.302, 0.5391], ["Mn", "2i", 0.3578, 0.5281, 0.9148], ["Mn", "2i", 0.2592, -0.0169, 0.1829], ["Mn", "2i", 0.324, 0.0856, 0.3677], ["O", "1f", 0.5, 0, 0.5], ["O", "2i", 0.2008, 0.1837, 0.6381], ["O", "2i", 0.2658, 0.279, 0.8164], ["O", "2i", 0.094, 0.2187, 0.1003], ["O", "2i", 0.1847, 0.4271, 0.4403], ["O", "2i", 0.3886, 0.7374, 0.0241], ["O", "2i", 0.2822, 0.2884, 0.2741]], "relaxed_in": "r²SCAN+U (U = 1.7 eV on Mn)", "starting_structure": "a calculated one from the Materials Project"}, "ground_state": {"method": "r²SCAN+U", "program": "dft", "energy_above_hull_meV_per_atom": 35, "magnetic_order": "antiferromagnetic"}, "notes_on_the_results": {"notes": ["Every transition is moved up by 0.49 eV, which makes the least direct gap 1.21 eV, as in HSE06. The band gap in HSE06 is 1.04 eV, and without phonons nothing is absorbed between the two.", "The transition across r²SCAN+U's least direct gap is weak: its Kane energy 2|p|²/m is 0.37 eV, as a mean over polarisations. No transition at that point up to 3.0 eV higher has a mean Kane energy of 1 eV. But absorption is strong just above that gap, so the transition across the least direct gap doesn't describe the edge.", "Some polarisation reaches 1 per μm at 1.21 eV, and at 1.91 eV all of them do, a spread of 0.70 eV. The first polarisation lies at 39° from b and the last at 36° from a, 82° apart. In between, the strongest absorption falls back to 0.01 per μm, at 1.54 eV.", "Up to 8 eV, the mean ε₂, smoothed by 0.1 eV, has peaks of 8.0 at 1.3 eV, 2.1 at 2.0 eV, 1.9 at 2.4 eV and 4.0 at 6.3 eV.", "Light of 589 nm lies above the direct gap, so the index there is the real part of a complex one, which we haven't tested and which can change fast with the wavelength. The mean index doesn't rise from 656 nm to 486, where it is 2.57 and 1.97, so it has no Abbe number.", "Sunlight (AM1.5G) offers 46.0 mA/cm² above the band gap of 1.04 eV, of which a film 500 nm thick on a mirror, with no reflection at its front, absorbs 33.1 by direct transitions. With only the radiative loss of a perfect absorber with that gap, a film's efficiency would be 22.6%.", "The remaining notes are on the crystal's structure and ground state.", "The crystal's relaxation moved far from the starting structure."]}, "run_times": {"this_property": ["HSE06 single point with band energies, 2 runs (48 atoms, 16 k-points, bands at 5 k-points, spin-polarised): 83 to 86 s each on 32 vCPUs (AMD EPYC).", "PBEsol+U single point, 2 runs (48 atoms, 9 k-points, spin-polarised): 8 to 9 s each on 16 vCPUs (AMD EPYC).", "PBEsol+U search for the lowest filling of the orbitals (48 atoms, 9 k-points, spin-polarised, light settings): 16 s on 16 vCPUs (AMD EPYC).", "r²SCAN+U single point with independent-particle optics (48 atoms, 72 k-points, 454 bands, k·p interpolation between the k-points, spin-polarised): 6.5 min on 16 vCPUs (AMD EPYC).", "r²SCAN+U single point with independent-particle optics (48 atoms, 72 k-points, 1 k-point for the optics, 149 empty bands, spin-polarised): 5.2 min on 16 vCPUs (AMD EPYC).", "Together these used 4.8 vCPU-hours."]}}